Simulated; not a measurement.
{"formula": "Ba2TiO4", "space_group": "I4/mmm", "property": "electric field gradients and quadrupole couplings", "method": {"name": "r²SCAN", "program": "dft", "known_error": "In our tests on 74 crystals, 83 quadrupole couplings of various elements lay typically 10% from the measured ones, and within 25% four times in five, though small ones can be far off."}, "notes": ["The gradients are for atoms at rest. Vzz is the tensor's principal value of largest size. A coupling is the size of eQVzz/h, for the isotope's tabulated quadrupole moment Q (Stone, IAEA, INDC(NDS)-0833, 2021). A site's number counts its element's sites in the structure's order.", "The remaining notes are on the crystal's structure and ground state.", "The gap in r²SCAN is typically 20 to 30% too narrow, by our tests."], "values": {"sites": {"Ba": {"Vzz_1e21_V_per_m2": -0.93, "asymmetry": 0.0, "isotope": "137Ba", "quadrupole_coupling_size_MHz": 5.31, "highest_NQR_line_MHz": 2.65}, "Ti": {"Vzz_1e21_V_per_m2": -3.98, "asymmetry": 0.0, "Vzz_axis": "along c (towards a neighbouring O)", "isotope": "49Ti", "quadrupole_coupling_size_MHz": 23.7, "highest_NQR_line_MHz": 5.09}, "O1": {"Vzz_1e21_V_per_m2": 2.43, "asymmetry": 0.7, "isotope": "17O", "quadrupole_coupling_size_MHz": 1.51, "highest_NQR_line_MHz": 0.419}, "O2": {"Vzz_1e21_V_per_m2": 0.25, "asymmetry": 0.0, "isotope": "17O", "quadrupole_coupling_size_MHz": 0.153, "highest_NQR_line_MHz": 0.046}}}, "structure": {"cell": {"a": 4.006, "c": 13.346}, "sites": [["Ba", "4e", 0, 0, 0.3554], ["Ti", "2a", 0, 0, 0], ["O", "4c", 0, 0.5, 0], ["O", "4e", 0, 0, 0.1478]], "relaxed_in": "r²SCAN", "starting_structure": "a calculated one from the Alexandria database"}, "ground_state": {"method": "r²SCAN", "program": "dft", "energy_above_hull_meV_per_atom": 15, "magnetic_order": "none"}, "notes_on_the_results": {"notes": ["The remaining notes are on the crystal's structure and ground state.", "The crystal lies 15 meV per atom above another structure of this formula, a measured one (COD 2107242) in space group P2_1/c."]}, "run_times": {"this_property": ["r²SCAN single point with electric field gradients (7 atoms, 400 k-points): 4 s on 4 vCPUs (AMD EPYC)."]}}